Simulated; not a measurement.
{"formula": "Nb3Br8", "space_group": "R-3m", "property": "altermagnetism and spin splitting", "method": {"name": "r²SCAN+rVV10", "program": "dft", "known_error": "Its classing of a given order agreed with a second analysis for all 137 antiferromagnets in our tests, so it is as sure as the calculated order and structure."}, "notes": ["The remaining notes are on the crystal's structure and ground state.", "r²SCAN+rVV10 can choose the wrong magnetic order, or give one to a crystal that really has none."], "caution": "The crystal's structure or ground state is in some doubt; see the notes after the results.", "structure": {"cell": {"a": 7.087, "c": 39.099}, "sites": [["Nb", "18h", 0.1343, 0.8657, 0.4154], ["Br", "6c", 0, 0, 0.2151], ["Br", "6c", 0, 0, 0.3648], ["Br", "18h", 0.1636, 0.8364, 0.9546], ["Br", "18h", 0.1666, 0.8334, 0.5398]], "relaxed_in": "r²SCAN+rVV10", "starting_structure": "a measured one from the Crystallography Open Database"}, "values": {"is_altermagnet": false, "largest_spin_moment_within_a_sphere_μB": 0.17}, "ground_state": {"method": "r²SCAN+rVV10", "program": "dft", "energy_above_hull_meV_per_atom": 0, "magnetic_order": "antiferromagnetic"}, "notes_on_the_results": {"notes": ["In the calculated order, spins are parallel out to 6.18 Å, and opposed in all of the Nb–Nb pairs at 6.47 Å and in all at 6.82 Å. The real crystal's pattern can be another.", "It isn't an altermagnet, since an inversion takes one spin's atoms to the other's, which makes the two spins' bands the same at every k-point. None of the orders that were searched is one.", "The remaining notes are on the crystal's structure and ground state.", "Where a spin is spread over several atoms, as here, the gap in r²SCAN+rVV10 was typically about half of HSE06's in our tests."]}}